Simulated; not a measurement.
{"formula": "MgBeSn2P4", "space_group": "I-4", "property": "point defect", "of": {"defect": "Al on Be's site"}, "method": {"name": "r²SCAN supercell at one k-point, searched from several starting structures in PBEsol, corrected for its size, and set against HSE06's band edges", "program": "VASP 6.6.1, with our DFT code for the band edges and the permittivity, and pydefect 0.10.1 for the correction", "known_error": "Twenty donors' levels were 0.15 eV from measured ones on average, but the seven deeper than 0.1 eV were 0.4 off and the worst 1.4; formation energies were 0.5 eV off for Schottky and Frenkel pairs, nearly all in halides, and a like calculation of neutral oxygen vacancies was 0.8 eV off."}, "notes": ["Charges from +1 to −1 were calculated, in a supercell of 48 atoms whose images lie 10.5 Å apart. There, at one mean-value k-point, away from Γ, VASP relaxed eleven defect structures with PBEsol, and then, with r²SCAN, the best at each charge that the defect held. A relaxation stops, often at its first step in the second functional, once it is predicted to gain under 4 meV more in the first or 8 meV in the second, and that gain is counted. One that runs out of steps may have up to 50 meV left. The size correction (after Kumagai and Oba) uses a static permittivity of 11.4 to 11.7 by axis.", "Only the nearest neighbours are listed, so longer bonds may be left out.", "The remaining notes are on the crystal's structure and ground state.", "The gap in r²SCAN is typically 20 to 30% too narrow, by our tests."], "caution": "Some of these results are doubtful; see the notes after them.", "values": {"host_band_gap_eV": 1.88, "stable_charges": [1], "further_charges_may_be_stable": true, "transition_levels": [], "formation_energy_with_fermi_level_at_valence_band_top_eV": {"+1": -0.91}, "formation_energy_with_fermi_level_in_mid_gap_eV": 0.03, "growth_for_these_energies": {"favours_the_defect": "most", "chemical_potentials_from_elements_at_0_K_eV": {"Al": -1.32, "Be": -0.87}, "in_equilibrium_with": ["the phases into which the crystal would decompose, in its place", "elemental Sn", "solid BeP₂ from the Materials Project", "solid MgSnP₂ from the Materials Project", "solid AlP from the Materials Project", "solid MgP₄ from the Materials Project"]}}, "structure": {"cell": {"a": 5.613, "c": 11.34}, "sites": [["Mg", "2a", 0, 0, 0], ["Be", "2c", 0, 0.5, 0.25], ["Sn", "2b", 0, 0, 0.5], ["Sn", "2d", 0, 0.5, 0.75], ["P", "8g", 0.2251, 0.2739, 0.1346]], "relaxed_in": "r²SCAN", "starting_structure": "a calculated one from the Open Quantum Materials Database"}, "ground_state": {"method": "r²SCAN", "program": "our DFT code", "energy_above_hull_meV_per_atom": 30, "magnetic_order": "none"}, "notes_on_the_results": {"notes": ["Aligned by the mean electrostatic potential, HSE06's valence-band top lies 0.28 eV below r²SCAN's, and its conduction-band bottom 0.14 eV above r²SCAN's, whose gap is 1.46 eV with the supercell's settings. These values leave out spin–orbit coupling, which narrows the ground state's gap by 0.02 eV. Unless it is said below, a deep level stays put while those edges move, so its depth changes by that edge's shift.", "At a charge of +1, it has 4 P at 2.36 Å, where Be had 4 P at 2.22 Å. At a charge of −1, it has 4 P at 2.31 to 2.37 Å, where Be had 4 P at 2.22 Å, and one P atom has moved 0.8 Å towards the defect's site, and two P have formed a bond of 2.28 Å.", "These energies put the crystal 30 meV per atom above its competing phases of other formulas, which is within the functional's error, so it is taken as level with them, which narrows the chemical potentials' range or fixes them.", "At a charge of −1 the extra electrons spread widely from each of the search's usual starting structures that settled in PBEsol, whose conduction band lies too low. So four distorted starting structures were relaxed again at a k-point where that band lies 0.30 eV higher. The lowest structure that kept those electrons localised was relaxed in r²SCAN at the usual k-point, and kept them there too.", "At a charge of −1, but for the move of the conduction-band bottom to HSE06's, electrons are bound hardly more deeply than in the perfect crystal, if at all, and may lie on the host. So that charge isn't counted. Whether a charge more negative than +1 is stable isn't known, since that turns on an energy that this method can't give.", "These numbers aren't settled, and are only for information. With the Fermi level at the valence-band top, the formation energy came out at 2.76 eV at a charge of −1. Counted from the valence-band top, the runs put the level (+1/−1) at 1.83 eV.", "With the Fermi level less than 0.91 eV above the valence-band top its energy is below zero, so it would form until it had pushed the Fermi level back."]}, "run_times": {"this_property": ["Our DFT code, r²SCAN single point (8 atoms, 4×4×4 k-mesh): 4 s on 4 vCPUs (AMD EPYC).", "Our DFT code, HSE06 single point with band energies (8 atoms, 75 k-points, bands at 3 k-points): 85 s on 16 vCPUs (Intel Xeon).", "Our DFT code, r²SCAN single point with band energies (8 atoms, 5×5×5 k-mesh, bands at 4 k-points): 6 s on 4 vCPUs (Intel Xeon 6975P-C).", "Our DFT code, r²SCAN DFPT Γ-point phonons, permittivity and Born charges with their ground state (8 atoms, 75 k-points, further k-points of its own for the field's response): 62 s on 4 vCPUs (Intel Xeon Platinum 8488C).", "pydefect, finite-size charge corrections, 11 runs: 2 to 3 s each on 4 vCPUs, summing to 24 s.", "Its runs, timed or not, include those on the perfect crystal, and any on an element, but not those behind its hull of competing phases."]}}